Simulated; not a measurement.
{"formula": "C8H16N2O12Se2V2", "space_group": "P-1", "property": "effective masses", "method": {"name": "r²SCAN+rVV10 without spin–orbit coupling or phonons, as the bare bands' conductivity masses, averaged over each edge's carriers at 300 K", "program": "The DFT code and BoltzTraP2 26.3.1", "known_error": "We have no test on magnets or on bands as narrow as its electrons' and holes', whose masses depend strongly on the functional, and whose real carriers often hop as small polarons."}, "notes": ["A carrier's mass is the harmonic mean over directions.", "The distance to the next band is the least at one k-point, among the states within 0.1 eV of the edge.", "The moments are held in their order, which a real crystal may have lost at 300 K. Another order, even of nearly the same energy, can halve or double a heavy mass.", "Values are capped at 50 mₑ. A heavier mass is only rough, and the interpolation's noise can make it far too light.", "The remaining notes are on the crystal's structure and ground state.", "Without a U, the gap in r²SCAN+rVV10 of a compound with moments on an open d shell can be several times too narrow.", "r²SCAN+rVV10 can choose the wrong magnetic order, or give one to a crystal that really has none."], "caution": "Some of these results are doubtful; see the notes after them.", "values": {"electron_mass_mₑ": "over 50", "electron_masses_by_direction_mₑ": {"along c": 28, "at 12° from [1−10]": "over 50", "at 22° from the normal to the bc plane": "over 50"}, "electron_mass_within_layers_mₑ": 47, "electron_density_of_states_mass_mₑ": 18, "effective_density_of_conduction_states_at_300_K_per_cm3": 2e+21, "distance_to_the_next_conduction_band_of_its_spin_eV": 0.0, "hole_mass_mₑ": "over 50", "hole_masses_by_direction_mₑ": {"at 4° from c": "over 50", "at 12° from a": "over 50", "at 2° from the normal to the ac plane": "over 50"}, "hole_mass_within_layers_mₑ": "over 50", "hole_density_of_states_mass_mₑ": 18, "effective_density_of_valence_states_at_300_K_per_cm3": 1.9e+21, "distance_to_the_next_valence_band_of_its_spin_eV": 0.08}, "structure": {"cell": {"a": 6.232, "b": 7.753, "c": 9.117, "alpha": 89.44, "beta": 105.49, "gamma": 105.82}, "sites": [["N", "2i", 0.0977, 0.0277, 0.1654], ["H", "2i", 0.0207, 0.1533, 0.6796], ["H", "2i", 0.0267, 0.7633, 0.0794], ["H", "2i", 0.0708, 0.08, 0.3841], ["H", "2i", 0.1508, 0.8348, 0.8464], ["H", "2i", 0.2196, 0.152, 0.1774], ["H", "2i", 0.2826, 0.967, 0.3792], ["H", "2i", 0.2637, 0.067, 0.9055], ["H", "2i", 0.3245, 0.8861, 0.1287], ["V", "2i", 0.3284, 0.6101, 0.7056], ["C", "2i", 0.108, 0.9752, 0.3247], ["C", "2i", 0.1322, 0.9437, 0.9116], ["C", "2i", 0.1488, 0.8931, 0.0739], ["C", "2i", 0.4762, 0.4025, 0.9712], ["O", "2i", 0.0271, 0.5233, 0.7538], ["O", "2i", 0.2297, 0.4421, 0.5248], ["O", "2i", 0.3216, 0.8009, 0.639], ["O", "2i", 0.3384, 0.3712, 0.277], ["O", "2i", 0.3788, 0.3607, 0.8334], ["O", "2i", 0.4604, 0.7028, 0.9301], ["Se", "2i", 0.2517, 0.5312, 0.3553]], "relaxed_in": "r²SCAN+rVV10", "starting_structure": "a measured one from the Crystallography Open Database"}, "ground_state": {"method": "r²SCAN+rVV10", "program": "dft", "energy_above_hull_meV_per_atom": 217, "magnetic_order": "antiferromagnetic"}, "notes_on_the_results": {"notes": ["Electrons: 27.7 mₑ along c, 110 at 12° from [1−10] and 190 at 22° from the normal to the bc plane, with a harmonic mean of 60. Within the layers the mass runs from 27.7 mₑ along c to 150 at 15° from a, with a harmonic mean of 46.8, or 35.7 with the heavier counted as 50. Their density-of-states mass, with all bands and valleys, is 18.3 mₑ. At the edge's own wavevector, the next band of its spin lies 0.01 eV higher. Among the states within 0.1 eV of the edge, that vertical distance falls to zero.", "Holes: 180 mₑ at 4° from c, 420 at 12° from a and 3300 at 2° from the normal to the ac plane, with a harmonic mean of 360. Within the layers the mass runs from 180 mₑ at 4° from c to 420 at 11° from a, with a harmonic mean of 250. Their density-of-states mass, with all bands and valleys, is 17.9 mₑ. At the edge's own wavevector, the next band of its spin lies 0.12 eV lower. Among the states within 0.1 eV of the edge, that vertical distance falls to about 0.08 eV.", "The gap of these bands, 1.80 eV, is well under HSE06's, 3.68, but HSE06 can overstate the gaps of such compounds, so either may be the nearer.", "The magnetic cell is twice as large as the crystal's primitive cell. That folds the bands, so the next band can be the same one, brought from another wavevector."]}, "run_times": {"this_property": ["r²SCAN+rVV10 single point with band energies, 5 runs (84 atoms, 48 k-points, spin-polarised): from 40 s (bands at 1 k-point) to 7.2 min (bands at 320 k-points) on 16 vCPUs (AMD EPYC), summing to 16 min.", "BoltzTraP2, band interpolation and Boltzmann transport (84 atoms, 16 bands, 37 irreducible k-points): 7 s on 4 vCPUs (AMD EPYC).", "Together these used 4.4 vCPU-hours."]}}